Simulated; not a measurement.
{"property": "how strain changes a point defect's energies", "host": "rock-salt TiC", "formula": "TiC", "defect": "Hf on a site of Ti", "symbol": "Hf_Ti", "method": "Plane-wave PAW DFT, in a supercell of 128 sites with 6×6×6 k-points, Methfessel–Paxton smearing of 0.2 eV and the defect's own symmetry, at 0 K and without vibrations, dispersion or spin–orbit coupling. It started on that site and was rattled and relaxed, and no other site was searched. PBEsol relaxed the atoms to 0.005 eV/Å without strain, and to 0.01 at each strain of the series. r²SCAN and RPBE each moved the atoms again, without strain. Each method has its own lattice and elastic constants, and its cutoff's middle is 390 eV in PBEsol, 450 eV in r²SCAN and 390 eV in RPBE. Each relaxed cell was searched for lower electronic states of that symmetry. A strained one starts from the unstrained structure and magnetic order, so another form may come lower under strain. Dipoles come from the stress less the perfect supercell's, averaged over the defect's own symmetry.", "known_error": "On about 4×4×4 k-points the main method (PBEsol, or RPBE in Fe, Co and Ni) missed 63 measured volumes of solutes and vacancies in elemental metals by just over 25% of their mean size on average, with every clear sign right, which narrowly fails a mark that was set beforehand. It was worst in iron and for both vacancies that were checked, whose contractions came out about twice the measured ones. No compound was checked. The series' departures from straight lines depend on the k-mesh, and are unsure.", "definitions": "Strain and stress are positive in tension. The conventional cell's a lies along x and its b in the plane of x and y, and tensors are listed as xx, yy, zz, yz, xz and xy. The elastic dipole is minus the formation energy's slope in the strain, with the atoms' chemical potentials fixed. The relaxation volume is that energy's slope in the pressure, where 1 Å³ is 6.24 meV/GPa. It's the crystal's change of volume at a fixed number of sites. An atom's listed neighbours are only its nearest, and may leave out bonds that are over about a tenth longer. Under biaxial strain the crystal is a film on the named plane with a free face, and under uniaxial stress a bar along the named direction with free sides, both by linear elasticity.", "notes": [], "host_crystal": {"space_group": "Fm-3m", "a_b_c_Å": {"PBEsol": [4.293, 4.293, 4.293], "r²SCAN": [4.327, 4.327, 4.327], "RPBE": [4.359, 4.359, 4.359]}, "volume_per_atom_Å3": {"PBEsol": 9.89, "r²SCAN": 10.13, "RPBE": 10.36}, "bulk_modulus_GPa": {"PBEsol": 268, "r²SCAN": 263, "RPBE": 238}, "elastic_constants_in_PBEsol_GPa": {"C11": 556, "C12": 124, "C44": 173}}, "structure_in_PBEsol": {"point_group_within_0.04_Å": "m-3m", "in_words": "One Hf has 6 C at 2.20 Å, and lies on a site of Ti, which in the perfect crystal has 6 neighbours at a mean 2.15 Å.", "nearest_atoms_Å": ["Hf 0.00 0.00 0.00", "C 2.20 0.00 0.00", "C 0.00 0.00 -2.20", "C 0.00 0.00 2.20", "C 0.00 -2.20 0.00", "C 0.00 2.20 0.00", "C -2.20 0.00 0.00"]}, "Bader_charges_and_volumes_in_PBEsol": "Hf +1.84 e and 10.6 Å³; the perfect host's C -1.66 e and 11.8 Å³; the perfect host's Ti +1.66 e and 8.0 Å³", "elastic_dipole_eV": {"PBEsol": [8.5, 8.5, 8.5, 0.0, 0.0, 0.0], "r²SCAN": [8.4, 8.4, 8.4, 0.0, 0.0, 0.0], "RPBE": [8.0, 8.0, 8.0, 0.0, 0.0, 0.0]}, "relaxation_volume_Å3": {"PBEsol": 5.1, "r²SCAN": 5.1, "RPBE": 5.4}, "slopes_of_the_formation_energy": {"meV_per_%_of_biaxial_strain": {"(0 0 1)": {"PBEsol": -132, "r²SCAN": -128, "RPBE": -121}}, "meV_per_%_of_strain_under_uniaxial_stress": {"[1 0 0]": {"PBEsol": -54, "r²SCAN": -51, "RPBE": -48}}}, "agreement_of_the_methods": "Each of the defect's volumes and slopes has 3 methods. Of the 3 that aren't close to zero, they agree on every sign, and their range is a median 8% of the largest size.", "series_in_PBEsol": {"hydrostatic_pressure": {"volume_change_%": [-1.5, 0.0, 1.5], "pressure_GPa": [4.15, 0.0, -3.89], "defect": {"change_in_formation_energy_meV": [130, 0, -125], "mean_distance_from_Hf_to_its_6_nearest_C_Å": [2.191, 2.202, 2.212]}}, "biaxial_strain_on_(0 0 1)": {"strain_%": [-2.0, -1.0, 0.0, 1.0, 2.0], "stress_GPa": [-14.02, -6.61, 0.0, 5.9, 11.16], "volume_change_per_unit_strain": 1.55, "defect": {"change_in_formation_energy_meV": [292, 139, 0, -125, -236], "mean_distance_from_Hf_to_its_6_nearest_C_Å": [2.18, 2.191, 2.202, 2.212, 2.223]}}, "uniaxial_stress_along_[1 0 0]": {"strain_%": [-1.0, 0.0, 1.0], "stress_GPa": [-5.38, 0.0, 4.84], "volume_change_per_unit_strain": 0.64, "defect": {"change_in_formation_energy_meV": [57, 0, -51], "mean_distance_from_Hf_to_its_6_nearest_C_Å": [2.197, 2.202, 2.206]}}}, "run_times": ["PBEsol relaxation, in the DFT code (128 atoms): 28 s on 32 vCPUs (AMD EPYC).", "PBEsol relaxation and search for lower states of the perfect supercell, in the DFT code (128 atoms): 54 s on 32 vCPUs (AMD EPYC).", "PBEsol relaxation and search for lower states, in the DFT code (128 atoms): 674 s on 32 vCPUs (Intel Xeon).", "PBEsol relaxations and searches for lower states under strain of the perfect supercell, in the DFT code, 3 runs (128 atoms): 163 to 793 s each on 32 vCPUs (AMD EPYC).", "PBEsol relaxations and searches for lower states under strain, in the DFT code, 3 runs (128 atoms): 344 to 1,517 s each on 32 vCPUs (AMD EPYC 9755, Intel Xeon).", "r²SCAN relaxation and search for lower states of the perfect supercell, in the DFT code (128 atoms): 128 s on 32 vCPUs (AMD EPYC).", "r²SCAN relaxation and search for lower states, in the DFT code (128 atoms): 593 s on 32 vCPUs (AMD EPYC).", "RPBE relaxation and search for lower states of the perfect supercell, in the DFT code (128 atoms): 79 s on 32 vCPUs (AMD EPYC).", "RPBE relaxation and search for lower states, in the DFT code (128 atoms): 195 s on 32 vCPUs (Intel Xeon)."]}